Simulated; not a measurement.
{"formula": "BaSnSi2O6", "space_group": "Cmcm", "property": "Seebeck coefficient against doping and temperature", "of": {"carriers": "electrons"}, "method": {"name": "Boltzmann equation at a constant relaxation time, on r²SCAN's bands with spin–orbit coupling", "program": "The DFT code and BoltzTraP2 26.3.1", "known_error": "In our only tests with gaps over 1 eV in r²SCAN, on three oxides and TiCoSb, whose gaps reach 2.2 eV, it fell short of all 14 measured coefficients, typically by a third."}, "notes": ["BoltzTraP2 interpolated the bands from 188 k-points that symmetry leaves distinct, and misses further points near the edges by about 1 meV.", "Each mass is that of one parabolic band with as many electrons and the same conductivity or Seebeck coefficient.", "The values without an axis are for grains of all orientations side by side.", "While one sign of carrier conducts, the coefficient depends on how the relaxation time changes with energy, and not on its length. The second set of values has scattering in proportion to the density of states, which in doped crystals missed measurements by more, nearly always falling short, and sometimes had the wrong sign.", "The highest power factor is sought among the dopings of 10¹⁷ to 10²¹ per cm³ that give the coefficient the carriers' own sign, and leave the Fermi level within 0.5 eV of the gap.", "Doping only moves the Fermi level in the static crystal's bands, which is crude at 10²¹ per cm³. Phonon drag and polarons are left out, and whether the crystal can be so doped or so heated isn't calculated.", "The remaining notes are on the crystal's structure and ground state.", "The gap in r²SCAN is typically 20 to 30% too narrow, by our tests."], "structure": {"cell": {"a": 5.435, "b": 15.449, "c": 7.205}, "sites": [["Ba", "4c", 0, 0.2851, 0.25], ["Sn", "4c", 0, 0.5792, 0.25], ["Si", "8f", 0, 0.104, 0.5268], ["O", "4a", 0, 0, 0], ["O", "4c", 0, 0.8727, 0.25], ["O", "16h", 0.2463, 0.147, 0.057]], "relaxed_in": "r²SCAN", "starting_structure": "a guess, made by putting other elements into another crystal's structure, and relaxing or resizing it with learned potentials"}, "values": {"net_doping_per_cm3": [1e+18, 1e+19, 1e+20, 1e+21], "seebeck_coefficient_microvolt_per_K": {"300 K": [-532, -335, -152, -44], "600 K": [-625, -427, -236, -86], "900 K": [-682, -484, -289, -120]}, "seebeck_coefficient_with_scattering_by_density_of_states_microvolt_per_K": {"300 K": [-474, -279, -103, -43], "600 K": [-568, -371, -182, -59], "900 K": [-626, -428, -236, -77]}, "seebeck_coefficient_by_axis_microvolt_per_K": {"a": {"300 K": [-540, -344, -165, -44], "600 K": [-640, -442, -250, -85], "900 K": [-691, -492, -297, -116]}, "b": {"300 K": [-522, -325, -140, -8], "600 K": [-596, -398, -203, -39], "900 K": [-639, -441, -245, -75]}, "c": {"300 K": [-525, -328, -142, -54], "600 K": [-614, -417, -226, -98], "900 K": [-680, -483, -290, -135]}}, "conductivity_over_relaxation_time_1e18_per_ohm_m_s": {"300 K": [0.034, 0.34, 3.2, 22], "600 K": [0.029, 0.29, 2.7, 22], "900 K": [0.025, 0.25, 2.5, 21]}, "conductivity_over_relaxation_time_by_axis_1e18_per_ohm_m_s": {"a": {"300 K": [0.046, 0.46, 4.5, 40], "600 K": [0.043, 0.43, 4.3, 39], "900 K": [0.041, 0.41, 4.0, 37]}, "b": {"300 K": [0.015, 0.15, 1.3, 5.2], "600 K": [0.011, 0.11, 1.0, 4.9], "900 K": [0.0082, 0.081, 0.76, 4.5]}, "c": {"300 K": [0.041, 0.4, 3.7, 21], "600 K": [0.032, 0.32, 3.0, 23], "900 K": [0.027, 0.27, 2.6, 23]}}, "fermi_level_above_the_conduction_band_bottom_eV": {"300 K": [-0.1, -0.03, 0.04, 0.22], "600 K": [-0.25, -0.13, 0.0, 0.21], "900 K": [-0.43, -0.25, -0.06, 0.19]}, "conductivity_mass_in_electron_masses": {"300 K": [0.83, 0.84, 0.88, 1.3], "600 K": [0.98, 0.99, 1.0, 1.3], "900 K": [1.1, 1.1, 1.1, 1.3]}, "seebeck_mass_in_electron_masses": {"300 K": [1.3, 1.3, 1.3, 1.5], "600 K": [1.4, 1.4, 1.4, 1.5], "900 K": [1.4, 1.4, 1.4, 1.5]}, "highest_power_factor_over_relaxation_time_1e10_W_per_m_K2_s": {"300 K": 7.4, "600 K": 18, "900 K": 32}, "doping_at_that_power_factor_per_cm3": {"300 K": 1e+20, "600 K": 4e+20, "900 K": 7e+20}, "seebeck_coefficient_at_that_power_factor_microvolt_per_K": {"300 K": -150, "600 K": -144, "900 K": -144}, "gap_of_these_bands_eV": 4.05}, "ground_state": {"method": "r²SCAN", "program": "dft", "energy_above_hull_meV_per_atom": 1, "magnetic_order": "none"}, "notes_on_the_results": {"notes": ["The bands have a gap of 4.05 eV, against a gap of 4.07 eV without spin–orbit coupling.", "Within 0.3 eV of their bottom, the conduction bands have minima at a point near k = (0, 1, 0.18) (2 valleys) and at the zone-boundary point k = (0, 1, 0) (one valley, 0.23 eV higher). Here k is in the reciprocal axes of the conventional cell. Valleys with a barrier of under 15 meV between them count as one."]}, "run_times": {"this_property": ["r²SCAN+SOC single point with band energies, 3 runs (20 atoms, 36 k-points): from 20 s (bands at 34 k-points) to 79 s (bands at 164 k-points) on 16 vCPUs (AMD EPYC), summing to 2.0 min.", "BoltzTraP2, band interpolation and Boltzmann transport (20 atoms, 8 bands, 188 irreducible k-points): 4 s on 4 vCPUs (Intel Xeon).", "BoltzTraP2, band interpolation and search for valleys (20 atoms, 8 bands, 188 irreducible k-points): 2 s on 4 vCPUs (Intel Xeon).", "Together these used 33 vCPU-minutes."]}}